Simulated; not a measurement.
{"formula": "Mn2Sn", "space_group": "P6_3/mmc", "property": "magnetic ground state among collinear orders", "method": {"name": "r²SCAN", "program": "dft", "known_error": "On metals of V to Ni other than oxides and halides in our tests, it told rightly whether a magnet has a net moment or is an antiferromagnet in 82 of 96, made strong magnets' net moments 14% too large on average, and gave moments to 13 of 22 that have no magnetic order. Its competing phases and elements may have used any of our builds. Put on one zero, their energies agreed within 0.13 meV per atom in nine of ten, but about one magnetic run in fifty ended in another state."}, "notes": ["The moments are spins alone, and a site's is that within a sphere whose radius is about 0.4 of its atom's shortest bond.", "A label such as Mn1 counts that element's sites, in the structure's order.", "The values with spin–orbit coupling rest on a further run, with no atom moved and the spins started along c. All the others leave it out.", "Plain r²SCAN's moments in the antiferromagnetic metals that we tested were about right where the measured ones are large, but 1 to 2 μB too high where those are about 2 μB or less. Plain r²SCAN also gives moments, small or large, to many metals that have no magnetic order.", "r²SCAN's large moments on Mn made several metals' volumes over 5% too large in our tests."], "caution": "Some of these results are doubtful; see the notes after them.", "structure": {"cell": {"a": 4.675, "c": 5.625}, "sites": [["Mn", "2a", 0, 0, 0], ["Mn", "2c", "1/3", "2/3", 0.25], ["Sn", "2d", "1/3", "2/3", 0.75]], "relaxed_in": "r²SCAN", "starting_structure": "a calculated one from the Alexandria database"}, "values": {"magnetic_order": "antiferromagnetic", "kind_of_order_is_decided_in_this_method": true, "net_moment_μB_per_formula_unit": 0.0, "site_moments_μB": {"Mn1": [4.04, -4.04], "Mn2": [3.73, -3.73]}, "with_spin_orbit": {"sizes_of_spin_moments_μB": {"Mn": {"from": 3.74, "to": 4.04}}}, "without_it_on_the_same_k_points": {"sizes_of_spin_moments_μB": {"Mn": {"from": 3.74, "to": 4.04}}}, "list_of_orders": [{"order": "the ground state's order (spins opposed in none of the Mn1–Mn1 pairs at 2.77 Å, 2/3 of the Mn1–Mn2 pairs at 2.98 Å and 2/3 of the Mn2–Mn2 pairs at 3.83 Å)", "energy_meV_per_magnetic_atom": -21}, {"order": "parallel spins", "energy_meV_per_magnetic_atom": 0}, {"order": "spins opposed in all of the Mn1–Mn1 pairs at 2.77 Å, half of the Mn1–Mn2 pairs at 2.98 Å and 1/3 of the Mn2–Mn2 pairs at 3.83 Å", "energy_meV_per_magnetic_atom": 28}]}, "measured": ["Measured: saturation moment per atom 0.9 μB."], "ground_state": {"method": "r²SCAN", "program": "dft", "energy_above_hull_meV_per_atom": 45}, "notes_on_the_results": {"notes": ["By their coarse meshes of k-points, the list's energies can be several meV off.", "Spins are parallel out to 2.81 Å, and opposed in 2/3 of the Mn1–Mn2 pairs at 3.04 Å and in 2/3 of the Mn2–Mn2 pairs at 3.90 Å. The spins form alternating (110) layers, 2.3 Å apart.", "This is the lowest state found from nine collinear starts. The list's distances and energies, per Mn, are from rougher runs with fewer k-points, on the structure relaxed from parallel spins. With the two compared states relaxed and with the full k-points, this state lies 49 meV per Mn below parallel spins. The list leaves out further states, from +30 up.", "In its magnetic order, a distortion shifts atoms by up to 0.02 Å, which is averaged out in the structure that is given."]}}